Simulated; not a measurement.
{"material": "amorphous Ta₅₁Hf₄₉ oxide", "family": "amorphous high-κ oxides", "design": {"base": "Hf", "second": "Ta", "second_percent": 51, "third": null, "third_percent": 0, "fourth": null, "fourth_percent": 0, "nitrogen": 0}, "nominal_atomic_percent": {"Hf": 15.05, "O": 69.28, "Ta": 15.67}, "method": "One cell of this glass, which learned potentials quenched from the melt and DFT then relaxed. One cell's values scatter about the glass's. Springs kept the hot anions from pairing. So fast a quench leaves more disorder than a real glass has, and the composition may really crystallise or unmix. VASP then calculated the cells in r²SCAN+rVV10 at one k-point, without spin. A cell counts as relaxed if no force is over 0.15 eV/Å. A learned potential proposes how the ions follow a strain or a field, and directions in which it slides are pinned. That can leave one cell's modulus a fifth too high. The moduli are Voigt's averages, an upper bound. Neighbours are counted within 1.32 times the cation's usual distance to its three nearest anions, and their means are over the cations. The mean bond length averages each kind of bond's median. The formation energy is from the elements' crystals and molecules, whose runs had their own cutoff and k-meshes, with no correction. The electrons' responses are plain r²SCAN's. The spectrum is of independent electrons on a finer mesh, with the empty bands raised by HSE06's shift. Tauc's line is fitted where α is 30,000 to 200,000 per cm, and no gap is given where it ends well below the cells' lowest transitions. The index is at 633 nm, from ε∞ in a finite field, with that spectrum's dispersion.", "check_against_measurements": {"summary": "Against measurements on dense films and bulk glasses of oxides and oxynitrides, this method's mean error, and its root-mean-square error in a change, were: density 1% low and 5% (45 cases); Young's modulus 18% low and 21% (29 cases); index 1% high and 3% (34 cases); dielectric constant κ 3% low and 37% (76 cases); Tauc gap 13% low and 23% (31 cases, and 1 with no value). Over amorphous materials of all sorts, they were 1% high and 2% for 50 bond lengths, and 1% high and 13% for 53 coordination numbers. No formation energy or thermal conductivity was compared.", "properties": {"density": {"bar": "met", "least_change_taken_as_resolved": "12%"}, "Young's modulus": {"bar": "missed, with an error in a change of 21% (23% among films), against a bar of 11% and 64% for predicting no change", "least_change_taken_as_resolved": "26%"}, "refractive index": {"bar": "missed, with an error in a change of 4.1% among films, against a bar of 3.5% and 19% for predicting no change", "least_change_taken_as_resolved": "7%"}, "dielectric constant κ": {"bar": "missed, with an error in a change of 37% (45% among films), against a bar of 15% and 90% for predicting no change", "least_change_taken_as_resolved": "57%"}, "Tauc gap": {"bar": "missed, with an error in a change of 23%, against a bar of 9% and 39% for predicting no change", "least_change_taken_as_resolved": "26%"}, "mean bond length": {"bar": "missed, with an error in a change of 2.7% among films, against a bar of 2% and 22% for predicting no change", "least_change_taken_as_resolved": "4%"}, "mean coordination number": {"bar": "missed, with an error in a change of 13% (15% among films), against a bar of 10% and 69% for predicting no change", "least_change_taken_as_resolved": "17%"}}}, "atoms_in_the_cell": {"Hf": 15, "O": 70, "Ta": 16}, "density_g_per_cm3": 8.542, "youngs_modulus_gpa": 111.398, "mean_coordination": 6.0, "mean_bond_length_angstrom": 2.031, "formation_energy_ev_per_atom": -3.316, "static_dielectric_constant": 20.281, "refractive_index": 2.119, "tauc_gap_ev": 4.775, "bulk_modulus_gpa": 85.096, "shear_modulus_gpa": 43.453, "electronic_dielectric_constant": 4.325, "hse06_gap_between_levels_at_gamma_ev": 4.678, "failures": [], "structure_from_the_learned_potential": {"cubic_cell_side_angstrom": 10.987, "positions_angstrom": {"Hf": [[6.819, 9.807, 6.482], [2.488, 5.705, 5.352], [10.952, 5.003, 3.665], [4.05, 0.802, 7.165], [6.375, 1.387, 4.568], [6.938, 7.853, 10.729], [6.492, 7.719, 3.458], [10.372, 5.608, 7.556], [1.851, 2.194, 3.271], [9.586, 1.585, 4.755], [0.879, 3.075, 0.28], [4.996, 4.566, 2.626], [4.995, 3.797, 5.944], [8.183, 2.158, 7.638], [7.913, 4.091, 3.19]], "O": [[5.898, 4.199, 10.04], [5.636, 0.874, 2.725], [8.534, 3.762, 8.798], [3.106, 9.419, 8.788], [2.762, 8.096, 1.421], [1.406, 10.018, 10.64], [0.535, 3.993, 7.916], [6.988, 9.879, 10.516], [4.013, 10.414, 0.795], [3.027, 3.599, 10.159], [5.999, 3.427, 4.097], [4.617, 8.282, 3.808], [0.413, 5.416, 5.702], [0.261, 7.237, 0.952], [4.192, 5.168, 4.443], [8.011, 2.038, 3.536], [6.854, 1.924, 9.371], [5.055, 1.853, 0.249], [6.98, 7.901, 5.525], [0.515, 3.383, 2.293], [2.002, 1.613, 7.262], [8.22, 2.001, 0.443], [10.252, 6.138, 9.477], [3.751, 2.945, 2.646], [2.362, 7.321, 9.943], [7.08, 6.877, 8.972], [2.071, 8.796, 4.073], [2.117, 1.674, 1.234], [8.023, 5.574, 0.014], [1.811, 6.04, 3.317], [6.72, 5.741, 3.531], [10.133, 9.537, 5.571], [6.865, 2.752, 6.29], [4.83, 8.125, 10.225], [1.675, 3.776, 4.523], [9.443, 5.298, 2.326], [10.353, 8.892, 9.412], [8.948, 7.887, 0.417], [0.594, 1.64, 9.848], [5.649, 10.386, 4.874], [7.981, 0.474, 5.75], [4.03, 5.516, 1.07], [9.629, 3.694, 4.398], [0.677, 1.619, 4.85], [10.009, 2.296, 6.679], [8.602, 5.8, 6.72], [8.131, 8.934, 3.323], [1.222, 5.056, 0.12], [8.322, 8.868, 7.519], [3.05, 0.329, 3.333], [6.251, 7.569, 1.519], [3.427, 0.98, 9.21], [5.805, 0.047, 7.604], [10.986, 7.507, 7.246], [6.719, 3.901, 1.584], [2.904, 4.141, 6.545], [4.013, 5.851, 8.908], [2.893, 7.159, 6.681], [9.929, 0.147, 3.439], [4.45, 1.796, 5.433], [8.826, 0.439, 8.647], [9.477, 10.65, 0.341], [0.19, 9.392, 2.169], [9.914, 3.892, 0.086], [10.635, 7.385, 3.676], [0.579, 10.503, 7.793], [5.43, 8.253, 7.446], [3.286, 10.193, 6.142], [4.706, 2.745, 7.782], [5.794, 5.438, 6.772]], "Ta": [[1.337, 7.78, 2.652], [3.259, 9.002, 10.812], [7.032, 6.744, 7.123], [3.69, 9.832, 4.393], [3.815, 7.668, 8.215], [9.923, 5.858, 0.278], [4.154, 1.109, 1.69], [7.756, 3.668, 10.56], [2.992, 5.586, 10.534], [7.995, 0.444, 10.313], [10.221, 9.13, 7.489], [9.877, 9.294, 3.735], [1.612, 0.292, 9.15], [4.725, 2.828, 9.649], [1.114, 2.996, 6.43], [10.466, 9.072, 0.25]]}}, "structure_relaxed_by_dft": {"cubic_cell_side_angstrom": 10.917, "positions_angstrom": {"Hf": [[6.831, 9.754, 6.474], [2.467, 5.682, 5.334], [10.884, 4.955, 3.655], [4.057, 0.79, 7.148], [6.342, 1.369, 4.532], [6.917, 7.686, 10.684], [6.46, 7.676, 3.432], [10.189, 5.385, 7.592], [1.838, 2.18, 3.241], [9.541, 1.581, 4.737], [0.836, 3.052, 0.249], [4.971, 4.596, 2.592], [4.972, 3.782, 5.879], [8.121, 2.142, 7.588], [7.854, 4.049, 3.174]], "O": [[5.853, 4.217, 9.956], [5.609, 0.849, 2.696], [8.535, 3.817, 8.679], [3.13, 9.414, 8.723], [2.789, 8.047, 1.421], [1.407, 9.953, 10.568], [0.594, 3.918, 7.993], [6.963, 9.752, 10.496], [4.034, 10.368, 0.78], [2.923, 3.602, 10.091], [5.946, 3.391, 4.029], [4.585, 8.24, 3.768], [0.411, 5.213, 5.751], [0.299, 7.228, 0.951], [4.162, 5.159, 4.411], [7.968, 2.005, 3.504], [6.857, 1.988, 9.3], [5.047, 1.887, 0.22], [6.965, 7.884, 5.455], [0.491, 3.362, 2.273], [1.99, 1.574, 7.25], [8.107, 1.979, 0.472], [10.161, 6.109, 9.43], [3.733, 2.952, 2.607], [2.303, 7.33, 9.842], [7.031, 6.777, 8.896], [2.047, 8.772, 4.093], [2.102, 1.666, 1.203], [7.957, 5.584, 0.008], [1.788, 6.016, 3.337], [6.697, 5.7, 3.564], [9.98, 9.458, 5.537], [6.83, 2.758, 6.219], [4.81, 8.035, 10.142], [1.718, 3.753, 4.475], [9.392, 5.278, 2.31], [10.277, 8.82, 9.349], [8.92, 7.835, 0.451], [0.53, 1.592, 9.777], [5.647, 10.314, 4.872], [7.962, 0.505, 5.755], [3.936, 5.478, 1.055], [9.553, 3.666, 4.365], [0.696, 1.62, 4.857], [9.957, 2.368, 6.646], [8.517, 5.711, 6.564], [8.048, 8.927, 3.194], [1.121, 5.051, 0.145], [8.263, 8.699, 7.497], [3.029, 0.346, 3.298], [6.158, 7.349, 1.513], [3.423, 1.013, 9.184], [5.831, 0.085, 7.603], [10.871, 7.306, 7.194], [6.687, 3.929, 1.539], [2.896, 4.119, 6.524], [3.932, 5.804, 8.837], [2.882, 7.164, 6.612], [9.906, 0.168, 3.402], [4.419, 1.771, 5.394], [8.731, 0.392, 8.576], [9.435, 10.61, 0.334], [0.227, 9.357, 2.17], [9.79, 3.852, 0.083], [10.556, 7.349, 3.661], [0.599, 10.345, 7.71], [5.427, 8.235, 7.386], [3.286, 10.123, 6.128], [4.694, 2.741, 7.714], [5.709, 5.432, 6.723]], "Ta": [[1.36, 7.758, 2.647], [3.268, 8.97, 10.738], [7.004, 6.702, 7.046], [3.682, 9.794, 4.371], [3.811, 7.636, 8.156], [9.861, 5.858, 0.319], [4.135, 1.147, 1.661], [7.711, 3.646, 10.484], [2.889, 5.595, 10.459], [7.917, 0.411, 10.262], [10.17, 8.954, 7.429], [9.791, 9.241, 3.689], [1.603, 0.305, 9.03], [4.643, 2.874, 9.576], [1.133, 3.013, 6.41], [10.454, 9.046, 0.244]]}}, "run_times": ["melt and quench on the learned potential PET-MAD-S 1.6 (with VASP's single points, to correct its pressure), 4 runs (101 atoms): 5,577 to 7,570 s each on 4 vCPUs (AMD EPYC, Intel Xeon).", "r²SCAN+rVV10 relaxation in VASP, 6 runs (101 to 104 atoms): 450 to 1,852 s each on 16 vCPUs (AMD EPYC, Intel Xeon).", "r²SCAN response to a field in VASP, 4 runs (101 to 104 atoms): 1,215 to 2,492 s each on 16 vCPUs (AMD EPYC, Intel Xeon).", "r²SCAN+rVV10 force constants in VASP, 4 runs (101 to 104 atoms): 566 to 776 s each on 16 vCPUs (AMD EPYC).", "r²SCAN+rVV10 elastic constants in VASP, 6 runs (101 to 104 atoms): 996 to 1,447 s each on 16 vCPUs (AMD EPYC, Intel Xeon).", "HSE06 levels in VASP, 4 runs (101 to 104 atoms): 180 to 240 s each on 16 vCPUs (Intel Xeon).", "r²SCAN optical spectrum in VASP, 4 runs (101 to 104 atoms): 741 to 923 s each on 16 vCPUs (AMD EPYC, Intel Xeon).", "melt and quench on the learned potential PET-MAD-S 1.6, 2 runs (104 atoms): 3,476 to 3,808 s each on 4 vCPUs (Intel Xeon)."]}